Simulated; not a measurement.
{"formula": "PbFe2(SeO3)4", "space_group": "P1", "property": "relaxed structure and formation energy", "method": {"name": "r²SCAN+U (U = 2.5 eV on Fe)", "program": "dft", "known_error": "On oxides and halides with a U in our tests, it missed measured formation enthalpies by 0.03 eV per atom and volumes by 1% on average. Its competing phases and elements may have used any of our builds. Put on one zero, their energies agreed within 0.13 meV per atom in nine of ten, but about one magnetic run in fifty ended in another state."}, "notes": ["The values with spin–orbit coupling rest on a further run, with no atom moved and the spins started along c. All the others leave it out. In our tests on four compounds of Pb, formation energies lay 0.12 eV per atom below measured enthalpies on average without the coupling, and 0.03 below with it.", "The hull is built from a list of measured and predicted phases of these elements, in the same method. Most of those were relaxed by a learned potential and then loosely by DFT, which in a few left the potential's cell as it was.", "The energies of the metals with a U, and of O₂, F₂ and Cl₂, each have a shift that is fitted to measured formation enthalpies.", "A label such as Fe1 counts that element's sites, in the structure's order.", "The formation energy is relative to fcc Pb, Fe's fitted energy, trigonal Se and O₂'s fitted energy.", "Our list of phases has no other structure of this formula, so none was compared.", "The relaxed crystal is itself among the listed phases, one from the Materials Project.", "Its gap is called direct or indirect in the zone of the magnetic cell, which is twice as large as the crystal's primitive cell and folds its bands.", "In our tests on oxides, the gap in r²SCAN with a U missed measured ones by 0.5 eV on average, and was about as often too wide as too narrow.", "r²SCAN+U can choose the wrong magnetic order, or give one to a crystal that really has none."], "values": {"formation_energy_eV_per_atom": -1.208, "energy_above_hull_meV_per_atom": 0, "band_gap_eV": 2.33, "gap_is_direct": false, "least_direct_gap_eV": 2.35, "density_g_per_cm3": 5.03, "volume_Å3_per_atom": 14.37, "magnetic_order": "antiferromagnetic", "kind_of_order_is_decided_in_this_method": true, "net_moment_μB_per_formula_unit": 0.0, "formation_energy_with_spin_orbit_eV_per_atom": -1.187, "band_gap_with_spin_orbit_eV": 2.31, "dimensions_of_bonding": 3, "is_polar": true, "nearest_neighbours_Å": {"Se–O": 1.68, "Fe–O": 1.98, "Pb–O": 2.53}, "neighbours": {"Pb": "7 O at 2.53 to 3.02 Å [3 more O at 3.51 Å]", "Fe1": "6 O at 1.98 to 2.05 Å [FeO₆ octahedron, angles 84 to 94°]", "Fe2": "6 O at 1.98 to 2.11 Å [FeO₆ octahedron, angles 85 to 95°]", "Se1, Se2, Se3 and Se4": "3 O at 1.68 to 1.74 Å [SeO₃ trigonal pyramid]", "O1, O2, O5, O6 and O9": "1 Se at 1.68 to 1.70 Å and 1 Fe at 1.98 to 2.00 Å (Se–O–Fe 126 to 142°)", "O3, O4, O8, O10, O11 and O12": "1 Se at 1.70 to 1.74 Å, 1 Fe at 2.01 to 2.11 Å (Se–O–Fe 118 to 126°) and 1 Pb at 2.53 to 2.73 Å", "O7": "1 Se at 1.72 Å, 1 Fe at 2.03 Å (Se–O–Fe 125°) and 1 Pb at 3.02 Å"}, "shortest_distances_of_other_pairs_Å": {"Pb–Fe": 3.75}, "lowest_mixture_of_other_formulas": [{"formula": "Fe2(SeO3)3", "space_group": "P6_3/m", "share_of_atoms": 0.737, "formation_energy_eV_per_atom": -1.183}, {"formula": "PbSeO3", "space_group": "P2_1/m", "share_of_atoms": 0.263, "formation_energy_eV_per_atom": -1.206, "structure_is_from": "the Materials Project"}], "energy_above_that_mixture_meV_per_atom": -18}, "measured": ["Measured on PbFe2(SeO3)4 (triclinic, P-1): density 5.09 g/cm³ (calculated from X-ray cell)."], "structure": {"cell": {"a": 5.252, "b": 6.793, "c": 7.711, "alpha": 94.08, "beta": 91.42, "gamma": 95.36}, "sites": [["Pb", "1a", -0.0318, 0.0023, 0.0056], ["Fe", "1a", 0.053, 0.9929, 0.4888], ["Fe", "1a", 0.5475, 0.4928, 0.9842], ["Se", "1a", 0.0377, 0.4423, 0.7304], ["Se", "1a", 0.0651, 0.5437, 0.2424], ["Se", "1a", 0.5349, 0.7897, 0.6592], ["Se", "1a", 0.5612, 0.1928, 0.3129], ["O", "1a", 0.0399, 0.7037, 0.417], ["O", "1a", 0.0621, 0.2828, 0.5543], ["O", "1a", 0.2061, 0.3423, 0.8929], ["O", "1a", 0.2655, 0.0672, 0.2793], ["O", "1a", 0.3579, 0.9826, 0.6422], ["O", "1a", 0.3768, 0.5958, 0.1938], ["O", "1a", 0.4909, 0.7483, 0.874], ["O", "1a", 0.6255, 0.2419, 0.1013], ["O", "1a", 0.7291, 0.3814, 0.7827], ["O", "1a", 0.7506, 0.0033, 0.3208], ["O", "1a", 0.834, 0.9153, 0.6874], ["O", "1a", 0.8966, 0.6455, 0.0795]], "relaxed_in": "r²SCAN+U (U = 2.5 eV on Fe)", "before_relaxation": {"source": "a calculated one from the Materials Project", "space_group": "P1", "cell": {"a": 5.301, "b": 6.983, "c": 7.756, "alpha": 93.46, "beta": 90.42, "gamma": 95.05}, "sites": [["Pb", "1a", 0, 0, 0], ["Fe", "1a", 0.0522, 0.9929, 0.4885], ["Fe", "1a", 0.5487, 0.4928, 0.9846], ["Se", "1a", 0.0457, 0.4391, 0.7265], ["Se", "1a", 0.0558, 0.547, 0.2462], ["Se", "1a", 0.5311, 0.7929, 0.6628], ["Se", "1a", 0.5672, 0.1913, 0.3091], ["O", "1a", 0.0402, 0.709, 0.4201], ["O", "1a", 0.0618, 0.2771, 0.552], ["O", "1a", 0.2067, 0.3404, 0.8942], ["O", "1a", 0.2721, 0.0639, 0.2782], ["O", "1a", 0.3452, 0.9809, 0.6493], ["O", "1a", 0.3725, 0.5845, 0.196], ["O", "1a", 0.4751, 0.7425, 0.8771], ["O", "1a", 0.636, 0.2432, 0.0958], ["O", "1a", 0.7302, 0.3949, 0.7785], ["O", "1a", 0.7597, 0.0051, 0.3182], ["O", "1a", 0.8284, 0.9212, 0.6917], ["O", "1a", 0.8944, 0.6476, 0.0784]]}}, "notes_on_the_results": {"notes": ["DFT reaches this structure both by itself and after a learned potential has taken the relaxation's first steps. No distortion of lower symmetry was looked for, except any that an order of spins or orbitals brings, so the crystal may be unstable against one.", "Through its 7 O, Pb shares edges with 2 Fe and 2 Se, and corners with 3 Fe and 3 Se. Through its 6 O, Fe1 shares an edge with 1 Pb, and corners with 1 Pb and 6 Se. Through its 6 O, Fe2 shares an edge with 1 Pb, and corners with 2 Pb and 6 Se. Through their 3 O, Se1 and Se2 each share corners with 1 Pb and 3 Fe. Through its 3 O, Se3 shares an edge with 1 Pb, and corners with 3 Fe. Through its 3 O, Se4 shares an edge with 1 Pb, and corners with 1 Pb and 3 Fe.", "Occupations of the d shells' natural orbitals, out of 1 for each spin, with U = 2.5 eV on Fe: Fe1, majority 1.00 × 2, 0.99 × 3 and minority 0.25, 0.24, 0.09 × 2, 0.08; Fe2, majority 1.00 × 2, 0.99 × 3 and minority 0.25, 0.23, 0.10, 0.08 × 2."]}, "run_times": {"relaxation_and_ground_state": ["The learned potential PET-OMat, first guess at the structure, which DFT may not use (19 atoms): 12 s on 4 vCPUs (Intel Xeon).", "r²SCAN+U single point, 23 runs (spin-polarised): from 7 s (19 atoms, 32 k-points, light settings) to 2.2 min (38 atoms, 80 k-points) on 16 vCPUs, summing to 8.3 min.", "r²SCAN+U single point, 5 runs (19 atoms, 24 k-points, light settings): from 32 s to 44 s (spin-polarised) on 4 vCPUs (Intel Xeon), summing to 3.4 min.", "r²SCAN+U relaxation, 2 runs (19 atoms, spin-polarised): 22 s (24 k-points, 6 steps) and 36 s (40 k-points, 8 steps) on 16 vCPUs (Intel Xeon).", "r²SCAN+U single point with band energies, 3 runs (38 atoms, spin-polarised): from 26 s (18 k-points, bands at 12 k-points) to 6.7 min (80 k-points, bands at 80 k-points) on 16 vCPUs, summing to 9.0 min.", "r²SCAN+U+SOC single point with band energies (38 atoms, 18 k-points, bands at 12 k-points): 4.8 min on 16 vCPUs (Intel Xeon).", "Together these used 6.4 vCPU-hours."]}}